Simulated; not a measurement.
{"formula": "Cu", "space_group": "Fm-3m", "property": "sound speeds, the Debye temperature, and rough estimates of the thermal conductivity", "method": {"name": "Christoffel's equation for sound, starting from the crystal as relaxed in PBE", "program": "dft", "run_in": "PBE", "by_quantity": ["Debye temperature, longitudinal speed of sound, transverse speed of sound: PBE, from the elastic constants"], "in_general": "The elastic constants, from strained cells in the ground state's own method, give the speeds and the Debye temperature. Cahill's model gives the conductivity of a glass, and Slack's formula a rough one for the crystal, with no scattering calculated and the anharmonicity guessed from Poisson's ratio. In our test on 51 measured crystals, with r²SCAN's elastic constants, Slack's was typically off by a factor of 2.6, either way. The ground state's own program gives the stresses. Our own scripts fit the elastic constants to them, and apply the published formulas."}, "structure": {"cell": {"a": 3.629}, "sites": [["Cu", "4a", 0, 0, 0]], "relaxed_in": "PBE", "starting_structure": "a measured one from the Crystallography Open Database"}, "values": {"longitudinal_sound_speed_of_a_polycrystal_in_km/s": 4.87, "shear_sound_speed_of_a_polycrystal_in_km/s": 2.41, "Debye_mean_of_the_sound_speeds_in_km/s": 2.66, "highest_sound_speed_in_any_direction_in_km/s": 5.29, "lowest_sound_speed_in_any_direction_in_km/s": 1.74, "acoustic_impedance_of_a_polycrystal_in_MRayl": 43.0, "Debye_temperature_from_the_elastic_constants_in_K": 346, "least_lattice_thermal_conductivity_at_300_K_by_Cahill's_model_in_W/(m_K)": 0.93, "lattice_thermal_conductivity_at_300_K_by_Slack's_formula_in_W/(m_K)": null}, "notes_on_the_results": {"notes": ["Sound, from the elastic constants by the DFT code's PBE: in a polycrystal 4.87 km/s lengthwise and 2.41 in shear, from a bulk modulus of 141 GPa, a shear modulus of 51.3 GPa and a density of 8.83 g/cm³. Its acoustic impedance is 43.0 MRayl.", "The three waves' speeds in km/s are 4.48, 2.99 and 2.99 along a. Over all directions they range from 1.74 to 5.29.", "Debye temperature: 346 K, from a mean speed of 2.66 km/s, which is over the single crystal's directions and weights the slowest waves most.", "Cahill's model gives 0.93 W/(m K) at 300 K for the conductivity that its lattice would have as a glass, which is roughly the least that it could have.", "In PBE it is a metal, whose electrons carry and scatter heat, so Slack's estimate is left out."]}, "run_times": {"this_calculation": ["PBE relaxation in a fixed cell for the elastic constants, 2 runs (1 atom, 32×32×32 k-mesh, 1 step): 9 s each on 4 vCPUs (AMD EPYC)."]}}